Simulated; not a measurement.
{"formula": "ScAlN2", "space_group": "Pmc2_1", "property": "point defect", "of": {"defect": "Al on N's site", "site": ["N", "2a", 0, 0.1831, 0.5643]}, "method": {"name": "DD-RSH-CAM supercell at one k-point, with the atoms held where r²SCAN left them after a search in PBEsol, and corrected for its size", "program": "VASP 6.6.1, with our DFT code for the band gap and the permittivities, and pydefect 0.10.1 for the correction", "known_error": "This sort of defect wasn't checked systematically, but donors' levels deeper than 0.1 eV were 0.4 eV from measured ones on average, and anion vacancies' 0.2 eV."}, "notes": ["The remaining notes are on the crystal's structure and ground state.", "The gap in r²SCAN is typically 20 to 30% too narrow, by our tests."], "caution": "Some of these results are doubtful; see the notes after them.", "values": {"host_band_gap_eV": 4.7, "stable_charges": [4, 3, 2, 0, -1, -2], "further_charges_may_be_stable": true, "transition_levels": [{"charges": "+4/+3", "above_valence_band_eV": 2.08, "below_conduction_band_eV": 2.62}, {"charges": "+3/+2", "above_valence_band_eV": 2.76, "below_conduction_band_eV": 1.93}, {"charges": "+2/0", "above_valence_band_eV": 3.28, "below_conduction_band_eV": 1.41}, {"charges": "0/-1", "above_valence_band_eV": 3.58, "below_conduction_band_eV": 1.12}, {"charges": "-1/-2", "above_valence_band_eV": 3.94, "below_conduction_band_eV": 0.76}]}, "structure": {"cell": {"a": 3.323, "b": 5.904, "c": 4.952}, "sites": [["Sc", "2a", 0, 0.1755, 0], ["Al", "2b", 0.5, 0.3403, 0.4814], ["N", "2a", 0, 0.1831, 0.5643], ["N", "2b", 0.5, 0.3594, 0.1015]], "relaxed_in": "r²SCAN", "starting_structure": "an ordered model of a disordered alloy, made by putting other elements into a structure from the Materials Project or the Crystallography Open Database and relaxing it with the learned potential PET-OMat"}, "ground_state": {"method": "r²SCAN", "program": "our DFT code", "energy_above_hull_meV_per_atom": 197, "magnetic_order": "none"}, "notes_on_the_results": {"notes": ["Charges from +4 to −2 were calculated, in a supercell of 64 atoms whose images lie 9.9 Å apart. There, at one mean-value k-point, away from Γ, VASP relaxed 22 defect structures with PBEsol, and then, with r²SCAN, the best at each charge that the defect held. A relaxation stops, often at its first step in the second functional, once it is predicted to gain under 4 meV more in the first or 8 meV in the second, and that gain is counted. One that runs out of steps may have up to 50 meV left. The size correction (after Kumagai and Oba) uses a static permittivity of 9.8 to 15.4 by axis. Of two sites it is on the one that is lowest at a charge of −2, by 2.14 eV in PBEsol. Its other charges were started only there, and on another site its levels may differ.", "VASP then ran DD-RSH-CAM on seven of the defect's structures and on the perfect cell, with the atoms held. Those are the states that were stable in r²SCAN or might become so, and the hybrid hasn't tested any other charge. The valence-band top is the perfect cell's highest level, moved by r²SCAN's step from its k-point to the true top, and the gap of 4.7 eV is DD-RSH-CAM's by our DFT code. DD-RSH-CAM's share of exact exchange falls from 100% at short range to 19% at long range, which is the inverse of the crystal's electronic permittivity, and is half way between at 0.3 Å.", "As the Fermi level rises through the gap, the defect's charge seems to go from +4 to +3, then +2, then 0, then −1, then −2. (+4/+3) lies 2.08 eV above the valence-band top and 2.62 eV below the conduction-band bottom. (+3/+2) lies 2.76 eV above the valence-band top and 1.93 eV below the conduction-band bottom. (+2/0) lies 3.28 eV above the valence-band top and 1.41 eV below the conduction-band bottom. It takes more than one electron at once (negative U), and there the charge +1 lies 0.36 eV higher. (0/−1) lies 3.58 eV above the valence-band top and 1.12 eV below the conduction-band bottom. (−1/−2) lies 3.94 eV above the valence-band top and 0.76 eV below the conduction-band bottom.", "Counting from the valence-band top, the study from r²SCAN's energies, in HSE06's gap of 4.2 eV, has (+4/+3) at 1.69 eV; (+3/+2) at 2.37 eV; (+2/0) at 2.95 eV; (0/−1) at 3.18 eV; (−1/−2) at 3.59 eV. That puts (+4/+3) 2.54 eV, (+3/+2) 1.85 eV, (+2/0) 1.27 eV, (0/−1) 1.05 eV and (−1/−2) 0.64 eV below HSE06's conduction-band bottom.", "At a charge of −2, it has 2 Al at 2.44 Å and 3 Sc at 2.53 to 2.74 Å, where N had 2 Al at 1.95 Å and 3 Sc at 2.14 to 2.79 Å, and lies 0.6 Å off the site, and one Sc atom has moved 0.9 Å away from the defect's site. At a charge of −1, with one unpaired electron and 75% of the atoms' spin on one Al, two Sc and one N, it has 2 Al at 2.48 Å, 5 Sc at 2.58 to 3.50 Å and 1 N at 2.99 Å, where N had 2 Al at 1.95 Å and 3 Sc at 2.14 to 2.79 Å, and lies 0.7 Å off the site, and one Sc atom has moved 1.1 Å away from the defect's site. At a charge of 0, it has 1 N at 2.32 Å, 2 Sc at 2.54 to 2.61 Å and 2 Al at 2.63 Å, where N had 2 Al at 1.95 Å and 3 Sc at 2.14 to 2.79 Å, and lies 1.0 Å off the site, and one Sc atom has moved 1.3 Å away from the defect's site. At a charge of +2, it has 3 N at 1.97 to 2.05 Å and 1 Al at 2.39 Å, where N had 2 Al at 1.95 Å and 3 Sc at 2.14 to 2.79 Å, and lies 1.7 Å off the site, and one Al atom has moved 2.0 Å away from the defect's site. At a charge of +3, with one unpaired electron and 58% of the atoms' spin on two Sc, one Al and one N, it has 3 N at 1.97 to 2.03 Å and 1 Al at 2.39 Å, where N had 2 Al at 1.95 Å and 3 Sc at 2.14 to 2.79 Å, and lies 1.6 Å off the site, and one Al atom has moved 2.0 Å away from the defect's site.", "No charge more positive than +4 was calculated, though it may reach one, so a level may be missing. Only the nearest neighbours are listed, so longer bonds may be left out.", "The study in r²SCAN has these doubts, which the hybrid hasn't tested. A separate search, for the crystal's doping limits, found this defect lower, with a formation energy at the valence-band top of −5.47 eV at a charge of +6 and −5.45 eV at +5, though perhaps on another site. So a stable charge or a level may be missing or wrong here.", "The remaining notes are on the crystal's structure and ground state.", "Another structure of this formula, one from the Materials Project in space group Pna2_1, lies 20 meV per atom below the crystal."]}, "run_times": {"this_property": ["Our DFT code, r²SCAN DFPT permittivity and Born charges with their ground state (8 atoms, 90 k-points, further k-points of its own for the field's response): 16 s on 4 vCPUs (AMD EPYC).", "Our DFT code, RPA@r²SCAN dielectric matrix at one q-point with its ground state (8 atoms, 4 k-points, 872 empty bands, 150 eV screening cutoff): 13 s on 4 vCPUs (AMD EPYC).", "Our DFT code, DD-RSH-CAM single point (8 atoms, 64 k-points): 20 s on 16 vCPUs (Intel Xeon).", "Our DFT code, DD-RSH-CAM's screened stand-in single point with band energies (8 atoms, 64 k-points, bands at 2 k-points): 21 s on 16 vCPUs (Intel Xeon).", "Our DFT code, r²SCAN single point (8 atoms, 90 k-points): 6 s on 4 vCPUs (Intel Xeon).", "Our DFT code, HSE06 single point with band energies (8 atoms, 64 k-points, bands at 2 k-points): 16 s on 16 vCPUs (AMD EPYC).", "Our DFT code, r²SCAN single point with band energies (8 atoms, 250 k-points, bands at 4 k-points): 10 s on 4 vCPUs (Intel Xeon).", "Our DFT code, r²SCAN DFPT Γ-point phonons, permittivity and Born charges with their ground state (8 atoms, 90 k-points, further k-points of its own for the field's response): 10 s on 16 vCPUs (AMD EPYC).", "pydefect, finite-size charge corrections, 30 runs: 2 to 3 s each on 4 vCPUs, summing to 67 s.", "Its runs, timed or not, include those on the perfect crystal, and the semilocal search for the defect's structures."]}}